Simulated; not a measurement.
{"formula": "NiIr3Ga4", "space_group": "I4/mmm", "property": "plasma frequency and Fermi velocity", "method": {"name": "r²SCAN", "program": "The DFT code and BoltzTraP2 26.3.1", "known_error": "In our tests on 28 metals, its plasma frequencies missed the measured ones by 13% in the median and were mostly too high, most of all in the magnets Fe and FeSn, at 1.7 and 2.6 times the measured."}, "notes": ["BoltzTraP2 interpolated the bands from 180 irreducible k-points. The sums over the Fermi surface are at 300 K, without spin–orbit coupling. The plasma frequency is Drude's, unscreened. All electrons are taken to have one mean free path λ, which isn't calculated. Correlations that make electrons heavier are left out."], "structure": {"cell": {"a": 4.036, "c": 13.329}, "sites": [["Ni", "2a", 0, 0, 0], ["Ir", "2b", 0, 0, 0.5], ["Ir", "4e", 0, 0, 0.2415], ["Ga", "8g", 0, 0.5, 0.1232]], "relaxed_in": "r²SCAN", "starting_structure": "a calculated one from the Alexandria database"}, "values": {"plasma_frequency_eV": 5.79, "rms_fermi_velocity_1e5_m_per_s": 8.03, "resistivity_times_mean_free_path_1e-16_ohm_m2": 12.9, "lowest_plasma_frequency_eV": 4.83, "highest_plasma_frequency_eV": 7.34, "resistivity_times_mean_free_path_along_best_axis_1e-16_ohm_m2": 8.04, "resistivity_times_mean_free_path_along_worst_axis_1e-16_ohm_m2": 18.5}, "ground_state": {"method": "r²SCAN", "program": "dft", "energy_above_hull_meV_per_atom": 35, "magnetic_order": "none"}, "notes_on_the_results": {"notes": ["The plasma frequency is 4.83 eV in the ab plane and 7.34 along c, with a root mean square of 5.79. On their own k-mesh, these sums have 0.27 states per eV and atom at the Fermi level.", "The resistivity times λ is 18.5 × 10⁻¹⁶ Ω m² in the ab plane and 8.04 along c, with a harmonic mean of 12.9."]}, "run_times": {"this_property": ["r²SCAN single point with band energies, 2 runs (8 atoms, 400 k-points): 14 s (bands at 87 k-points) and 18 s (bands at 180 k-points) on 4 vCPUs (AMD EPYC).", "r²SCAN single point with band energies (8 atoms, 400 k-points, bands at 320 k-points): 13 s on 16 vCPUs (AMD EPYC).", "BoltzTraP2, band interpolation and Boltzmann transport, 2 runs (8 atoms, 5 bands): 7 s (87 irreducible k-points) and 8 s (180 irreducible k-points) on 4 vCPUs (AMD EPYC).", "Together these used 6.6 vCPU-minutes."]}}